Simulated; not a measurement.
{"formula": "VO2", "space_group": "Pnma", "property": "shifts of the vibrations at Γ with pressure", "method": {"name": "harmonic modes at Γ, from force constants by displacements in r²SCAN+U, in cells with 2% less and more volume, with the shape and atoms relaxed, in the same magnetic order", "program": "The DFT code, with our own scripts for the modes and their slopes", "known_error": "In our only test on a metal, Sb, the slope was nearly twice the measured one, while in 14 insulators without moments, half of 62 measured slopes, all under 10 cm⁻¹ per GPa, were met within 0.4."}, "notes": ["A Grüneisen parameter is −d ln ν/d ln V, and a slope is that times the frequency over the bulk modulus, both at zero pressure and 0 K.", "A line whose frequency is imaginary or zero is given no shift.", "In our tests, two codes' Grüneisen parameters differed by up to 0.15 for lines above 170 cm⁻¹, and mostly by up to 0.4 for those from 90 to 150, and none under 90 was compared. For a line near 90 cm⁻¹ that pressure softens fast, they were −5.9 and −4.4.", "A negative frequency is an imaginary one.", "The k-points can move a metal's low modes far: in our tests a denser mesh raised one by half in one metal, and made a large imaginary one real in another.", "The remaining notes are on the crystal's structure and ground state.", "A real form can lie above another if it is made at high pressure or temperature. DFT can also misrank two forms, as r²SCAN puts rutile above anatase, and hcp Co above bcc.", "r²SCAN+U can choose the wrong magnetic order, or give one to a crystal that really has none.", "A U can give moments to a compound with one d electron that really has none, as it does the metal SrVO₃, and VO₂, whose ions really pair."], "caution": "Some of these results are doubtful; see the notes after them.", "values": {"highest_mode_slope_cm-1_per_GPa": null, "highest_mode_gruneisen_parameter": null, "least_gruneisen_parameter_of_modes_from_50_cm-1": null, "modes": [{"frequency_cm-1": -193, "symmetry": "B3g", "allowed_in": "Raman", "gruneisen_parameter": null, "slope_cm-1_per_GPa": null, "kinetic_energy_and_motion": "V 82%, O 18%; stretches V–O"}, {"frequency_cm-1": -125, "symmetry": "B2u", "allowed_in": "infrared", "gruneisen_parameter": null, "slope_cm-1_per_GPa": null, "kinetic_energy_and_motion": "O 72%, V 28%; stretches V–O"}, {"frequency_cm-1": 60, "symmetry": "Ag", "allowed_in": "Raman", "gruneisen_parameter": null, "slope_cm-1_per_GPa": null, "kinetic_energy_and_motion": "V 59%, O 41%"}, {"frequency_cm-1": 117, "symmetry": "Au", "allowed_in": "neither Raman nor infrared", "gruneisen_parameter": null, "slope_cm-1_per_GPa": null, "kinetic_energy_and_motion": "V 78%, O 22%"}, {"frequency_cm-1": 149, "symmetry": "B1g", "allowed_in": "Raman", "gruneisen_parameter": null, "slope_cm-1_per_GPa": null, "kinetic_energy_and_motion": "V 96%"}, {"frequency_cm-1": 202, "symmetry": "Au", "allowed_in": "neither Raman nor infrared", "gruneisen_parameter": null, "slope_cm-1_per_GPa": null, "kinetic_energy_and_motion": "O 100%"}, {"frequency_cm-1": 212, "symmetry": "B3g", "allowed_in": "Raman", "gruneisen_parameter": null, "slope_cm-1_per_GPa": null, "kinetic_energy_and_motion": "O 99%"}, {"frequency_cm-1": 227, "symmetry": "B1g", "allowed_in": "Raman", "gruneisen_parameter": null, "slope_cm-1_per_GPa": null, "kinetic_energy_and_motion": "O 97%"}, {"frequency_cm-1": 230, "symmetry": "B1u", "allowed_in": "infrared", "gruneisen_parameter": null, "slope_cm-1_per_GPa": null, "kinetic_energy_and_motion": "O 95%"}, {"frequency_cm-1": 231, "symmetry": "B2u", "allowed_in": "infrared", "gruneisen_parameter": null, "slope_cm-1_per_GPa": null, "kinetic_energy_and_motion": "O 89%; stretches V–O"}, {"frequency_cm-1": 234, "symmetry": "B2g", "allowed_in": "Raman", "gruneisen_parameter": null, "slope_cm-1_per_GPa": null, "kinetic_energy_and_motion": "V 65%, O 35%"}, {"frequency_cm-1": 237, "symmetry": "B3u", "allowed_in": "infrared", "gruneisen_parameter": null, "slope_cm-1_per_GPa": null, "kinetic_energy_and_motion": "O 74%, V 26%"}, {"frequency_cm-1": 246, "symmetry": "Ag", "allowed_in": "Raman", "gruneisen_parameter": null, "slope_cm-1_per_GPa": null, "kinetic_energy_and_motion": "O 68%, V 32%"}, {"frequency_cm-1": 264, "symmetry": "Au", "allowed_in": "neither Raman nor infrared", "gruneisen_parameter": null, "slope_cm-1_per_GPa": null, "kinetic_energy_and_motion": "O 79%, V 21%; stretches V–O"}, {"frequency_cm-1": 294, "symmetry": "B1u", "allowed_in": "infrared", "gruneisen_parameter": null, "slope_cm-1_per_GPa": null, "kinetic_energy_and_motion": "V 71%, O 29%"}, {"frequency_cm-1": 316, "symmetry": "B3u", "allowed_in": "infrared", "gruneisen_parameter": null, "slope_cm-1_per_GPa": null, "kinetic_energy_and_motion": "V 67%, O 33%"}, {"frequency_cm-1": 322, "symmetry": "B3g", "allowed_in": "Raman", "gruneisen_parameter": null, "slope_cm-1_per_GPa": null, "kinetic_energy_and_motion": "O 82%, V 18%"}, {"frequency_cm-1": 334, "symmetry": "B2g", "allowed_in": "Raman", "gruneisen_parameter": null, "slope_cm-1_per_GPa": null, "kinetic_energy_and_motion": "V 83%, O 17%"}, {"frequency_cm-1": 366, "symmetry": "Ag", "allowed_in": "Raman", "gruneisen_parameter": null, "slope_cm-1_per_GPa": null, "kinetic_energy_and_motion": "V 65%, O 35%"}, {"frequency_cm-1": 370, "symmetry": "B1g", "allowed_in": "Raman", "gruneisen_parameter": null, "slope_cm-1_per_GPa": null, "kinetic_energy_and_motion": "O 99%"}, {"frequency_cm-1": 387, "symmetry": "B2g", "allowed_in": "Raman", "gruneisen_parameter": null, "slope_cm-1_per_GPa": null, "kinetic_energy_and_motion": "O 84%, V 16%"}, {"frequency_cm-1": 414, "symmetry": "B3u", "allowed_in": "infrared", "gruneisen_parameter": null, "slope_cm-1_per_GPa": null, "kinetic_energy_and_motion": "O 91%"}, {"frequency_cm-1": 421, "symmetry": "B1u", "allowed_in": "infrared", "gruneisen_parameter": null, "slope_cm-1_per_GPa": null, "kinetic_energy_and_motion": "O 68%, V 32%; stretches V–O"}, {"frequency_cm-1": 465, "symmetry": "Ag", "allowed_in": "Raman", "gruneisen_parameter": null, "slope_cm-1_per_GPa": null, "kinetic_energy_and_motion": "O 91%"}, {"frequency_cm-1": 475, "symmetry": "B2g", "allowed_in": "Raman", "gruneisen_parameter": null, "slope_cm-1_per_GPa": null, "kinetic_energy_and_motion": "O 93%"}, {"frequency_cm-1": 564, "symmetry": "B3u", "allowed_in": "infrared", "gruneisen_parameter": null, "slope_cm-1_per_GPa": null, "kinetic_energy_and_motion": "O 64%, V 36%; stretches V–O"}, {"frequency_cm-1": 569, "symmetry": "Ag", "allowed_in": "Raman", "gruneisen_parameter": null, "slope_cm-1_per_GPa": null, "kinetic_energy_and_motion": "O 76%, V 24%; stretches V–O"}, {"frequency_cm-1": 574, "symmetry": "B1u", "allowed_in": "infrared", "gruneisen_parameter": null, "slope_cm-1_per_GPa": null, "kinetic_energy_and_motion": "O 81%, V 19%; stretches V–O"}, {"frequency_cm-1": 611, "symmetry": "B2g", "allowed_in": "Raman", "gruneisen_parameter": null, "slope_cm-1_per_GPa": null, "kinetic_energy_and_motion": "O 79%, V 21%; stretches V–O"}, {"frequency_cm-1": 627, "symmetry": "B2g", "allowed_in": "Raman", "gruneisen_parameter": null, "slope_cm-1_per_GPa": null, "kinetic_energy_and_motion": "O 93%"}, {"frequency_cm-1": 642, "symmetry": "Ag", "allowed_in": "Raman", "gruneisen_parameter": null, "slope_cm-1_per_GPa": null, "kinetic_energy_and_motion": "O 89%; stretches V–O"}, {"frequency_cm-1": 645, "symmetry": "B1u", "allowed_in": "infrared", "gruneisen_parameter": null, "slope_cm-1_per_GPa": null, "kinetic_energy_and_motion": "O 88%; stretches V–O"}, {"frequency_cm-1": 655, "symmetry": "B3u", "allowed_in": "infrared", "gruneisen_parameter": null, "slope_cm-1_per_GPa": null, "kinetic_energy_and_motion": "O 99%; stretches V–O"}], "bulk_modulus_GPa": 90, "percent_change_of_axes_for_1_percent_of_volume": {"a": 0.46, "b": 0.15, "c": 0.38}}, "measured": ["Measured on VO2 (monoclinic M1, P21/c): bulk modulus 213 GPa (300 K, high-pressure powder XRD).", "Measured on VO2 (monoclinic M1, P21/c): bulk modulus 194 GPa (single crystal, 300 K, single-crystal XRD equation of state)."], "structure": {"cell": {"a": 9.379, "b": 2.85, "c": 4.795}, "sites": [["V", "4c", 0.1368, 0.25, 0.0767], ["O", "4c", 0.2691, 0.25, 0.3664], ["O", "4c", 0.4735, 0.25, 0.7109]], "relaxed_in": "r²SCAN+U (U = 1 eV on V)", "starting_structure": "a measured one from the Crystallography Open Database"}, "ground_state": {"method": "r²SCAN+U", "program": "dft", "energy_above_hull_meV_per_atom": 81, "magnetic_order": "ferromagnetic"}, "notes_on_the_results": {"notes": ["In frozen waves, with the same functional and other k-points, the mode nearest to the one at 193i cm⁻¹ lies at 177i, so that frequency is doubtful.", "In frozen waves, with the same functional and other k-points, the mode nearest to the one at 264 cm⁻¹ lies at 250, so that frequency is doubtful.", "The lines at 60 and 230 cm⁻¹ move too unevenly on the two sides to have a single slope. Squeezing and stretching give Grüneisen parameters of 10.20 and 3.54 at 60 cm⁻¹; −0.94 and −1.63 at 230 cm⁻¹. Any other figure for such a line is the mean of the two sides', and counts as no value.", "If it's really a metal, free electrons largely hide the infrared lines.", "An imaginary frequency means that in r²SCAN+U the crystal would distort along that vibration. Moving the atoms along the vibration at 193i cm⁻¹ would lower the space group to P2_1/c.", "No shift counts as a value, since the structure is unstable as calculated.", "Its harmonic spectrum, by frozen waves, has a mode of 177i cm⁻¹ at Γ, so the crystal may distort at 0 K, and all of this is for the undistorted structure. r²SCAN can invent an imaginary mode in a magnetic metal: in our test it gave a stable ferromagnet (hcp Co) a large one, in two programs.", "The remaining notes are on the crystal's structure and ground state.", "Started from a learned potential's guess instead, DFT relaxes the crystal into another form, with space group Pnma and 10.74 Å³ per atom, which is 27 meV per atom lower.", "The crystal lies 81 meV per atom above another structure of this formula, one from our own calculations in space group P2_1/c.", "Another structure of this formula, a measured one (COD 3000344) in space group P2_1/c, lies 72 meV per atom below the crystal.", "The crystal comes out as a metal with its U, which suits insulators: a U favours moments, and an order of charges or orbitals that would open a gap can be missed."]}, "run_times": {"this_property": ["r²SCAN+U relaxation in a fixed cell, 8 runs (12 atoms, 704 k-points, spin-polarised): from 19 s (3 steps) to 52 s (6 steps) on 16 vCPUs, summing to 4.0 min.", "r²SCAN+U finite-difference Γ-point phonons with their ground state, 3 runs (12 atoms, 704 k-points, spin-polarised): 14 min each on 16 vCPUs (AMD EPYC), summing to 42 min.", "Together these used 12 vCPU-hours."]}}